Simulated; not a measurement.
{"material": "amorphous Sc₀.₅Si₀.₅O₁.₀₇N₀.₄₆ on AlGaAs₂", "family": "amorphous insulators on silicon, germanium and other cubic channels", "design": {"channel": "AlGaAs2", "host": "Sc", "guest": "Si", "share": 0.5, "nitrogen": 0.3}, "what": "one cell of amorphous Sc₀.₅Si₀.₅O₁.₀₇N₀.₄₆", "formula": "Sc23N21O49Si23", "method": "Quenched from the melt with the learned potential PET-MAD, which also gave the vibrations, and relaxed with its cell in r²SCAN (our DFT code). The gap with vibrations is from one snapshot, so its difference from the gap at rest is noisy. A gap is at Γ. It passes over one filled level for every 20 anions, and up to as many empty ones that are spread over fewer than ten atoms. The optical permittivity is from r²SCAN in VASP.", "check_against_measurements": {"summary": "This method failed its check, against internal photoemission from one group on 12 channels and photoemission from seven groups on silicon. Between channels, a change in the insulator's conduction edge over the channel's valence edge was 0.68 eV off (root mean square), where 0.5 was allowed and predicting no change gives 0.70. A change of insulator was 0.69 eV off for electrons, against 0.64, and 0.87 for holes, against 0.92. Without silica, both were about twice as far off as predicting no change. Against internal photoemission, the conduction edges of insulators other than silica lay 0.5 eV too low on silicon, on average, and 0.5 eV too high on germanium. Barriers for holes were 0.7 eV too high on average, and Al₂O₃'s and HfO₂'s on silicon 0.9 to 2.3 eV too high. Nine of the alloy channels weren't compared, SiGe among them. The channel's gap, which the barrier for electrons subtracts, is unchecked, as are the density, the permittivity and the bonds.", "properties": {}}, "caveats": ["By our own rule, a cell is partly crystallised if its cations' strongest Bragg peak is over half a perfect crystal's. Glassy ones have 0.15 to 0.4 of it, and some lie between.", "The hybrid's gaps of these glasses can miss those of real films by about 2 eV either way. Silica's is 9.9 eV against a measured 8.9 (Afanas'ev and Stesmans, 2000)."], "quench_ps": 13.8, "partly_crystallised": false, "density_g_cm3": 2.853, "optical_permittivity_zz": 3.416, "gap_ev": {"r2scan": 3.989, "hse06": 4.719, "dielectric_dependent_pbe0": 5.87, "dielectric_dependent_pbe0_with_vibrations": 5.791}, "cations": {"Sc": {"anions_around": 5.652, "median_bond_angstrom": 2.157}, "Si": {"anions_around": 4.0, "median_bond_angstrom": 1.674}}, "largest_force_left_ev_angstrom": 0.035, "structure_from_learned_potential": {"lattice_angstrom": [[11.708, 0.0, 0.0], [0.0, 11.708, 0.0], [0.0, 0.0, 11.708]], "sites_fractional": [["Sc", 0.7083, 0.8339, 0.4421], ["O", 0.7148, 0.1951, 0.9891], ["O", 0.1579, 0.9797, 0.6986], ["O", 0.1971, 0.4556, 0.4869], ["N", 0.371, 0.8951, 0.2787], ["O", 0.0196, 0.7812, 0.1624], ["Sc", 0.0932, 0.3174, 0.1985], ["Sc", 0.3456, 0.5081, 0.4167], ["N", 0.4112, 0.5342, 0.5962], ["Si", 0.6389, 0.0597, 0.4759], ["N", 0.5792, 0.2336, 0.8017], ["O", 0.9851, 0.4416, 0.2597], ["Si", 0.7064, 0.2666, 0.8696], ["Si", 0.0204, 0.7758, 0.885], ["Si", 0.7396, 0.545, 0.169], ["O", 0.9254, 0.1024, 0.9075], ["O", 0.6067, 0.5479, 0.1223], ["Si", 0.2681, 0.0062, 0.2635], ["O", 0.7152, 0.7787, 0.081], ["O", 0.2759, 0.2196, 0.5515], ["Sc", 0.1384, 0.3146, 0.84], ["Sc", 0.5728, 0.3354, 0.4327], ["N", 0.2494, 0.2807, 0.1369], ["O", 0.1519, 0.549, 0.1221], ["Sc", 0.8561, 0.0277, 0.3141], ["Sc", 0.0919, 0.8144, 0.328], ["O", 0.7533, 0.4074, 0.1828], ["N", 0.3028, 0.0922, 0.3743], ["O", 0.2713, 0.0498, 0.1316], ["N", 0.6105, 0.1726, 0.3903], ["O", 0.9265, 0.9869, 0.1278], ["N", 0.8471, 0.5917, 0.079], ["O", 0.1353, 0.9639, 0.2748], ["O", 0.1338, 0.4267, 0.687], ["Si", 0.0358, 0.2133, 0.4544], ["Si", 0.1249, 0.5302, 0.9808], ["O", 0.5555, 0.5059, 0.3869], ["N", 0.9838, 0.7643, 0.7453], ["O", 0.8251, 0.707, 0.5174], ["Sc", 0.2285, 0.0283, 0.5327], ["Sc", 0.8729, 0.4861, 0.9221], ["O", 0.3466, 0.6325, 0.0521], ["Si", 0.9081, 0.1421, 0.7736], ["N", 0.45, 0.4127, 0.0074], ["N", 0.4099, 0.6878, 0.4145], ["N", 0.0813, 0.8932, 0.9526], ["Si", 0.9927, 0.8809, 0.0701], ["Sc", 0.8157, 0.3701, 0.5971], ["O", 0.5491, 0.9523, 0.436], ["O", 0.4398, 0.735, 0.661], ["Sc", 0.3964, 0.3492, 0.1838], ["Sc", 0.1016, 0.0401, 0.8545], ["Si", 0.3729, 0.6231, 0.7151], ["Si", 0.3176, 0.7857, 0.3626], ["O", 0.7631, 0.3977, 0.425], ["Sc", 0.4329, 0.278, 0.883], ["N", 0.229, 0.7071, 0.2712], ["O", 0.7753, 0.6547, 0.8736], ["Si", 0.2871, 0.2299, 0.4092], ["Sc", 0.7134, 0.5651, 0.4557], ["Sc", 0.8321, 0.6348, 0.7046], ["O", 0.752, 0.1348, 0.2167], ["Sc", 0.6238, 0.3788, 0.0569], ["O", 0.4249, 0.5811, 0.8386], ["O", 0.5501, 0.032, 0.2177], ["O", 0.2352, 0.8533, 0.4539], ["O", 0.6096, 0.6962, 0.5198], ["N", 0.5887, 0.8046, 0.2762], ["O", 0.7438, 0.5188, 0.6183], ["N", 0.7325, 0.6376, 0.2804], ["N", 0.9887, 0.3325, 0.5258], ["O", 0.9012, 0.8028, 0.976], ["N", 0.7274, 0.4005, 0.9159], ["N", 0.0619, 0.6408, 0.9215], ["O", 0.5564, 0.2641, 0.1859], ["O", 0.013, 0.817, 0.4924], ["Si", 0.3781, 0.5275, 0.9586], ["N", 0.3855, 0.3342, 0.3808], ["Si", 0.2729, 0.6149, 0.1713], ["Si", 0.8004, 0.7058, 0.9984], ["Si", 0.2739, 0.1641, 0.054], ["O", 0.8092, 0.8543, 0.2879], ["O", 0.1791, 0.1644, 0.946], ["Si", 0.9611, 0.6865, 0.4854], ["Si", 0.6476, 0.2011, 0.6813], ["O", 0.9821, 0.6649, 0.3508], ["O", 0.0328, 0.2081, 0.7628], ["O", 0.2439, 0.4841, 0.9255], ["O", 0.9517, 0.247, 0.1465], ["O", 0.3973, 0.1649, 0.9937], ["O", 0.9205, 0.5042, 0.7623], ["O", 0.3616, 0.5237, 0.2351], ["O", 0.9312, 0.1806, 0.3672], ["O", 0.0444, 0.4159, 0.9655], ["Sc", 0.9898, 0.603, 0.1982], ["Sc", 0.5317, 0.628, 0.2706], ["O", 0.2398, 0.6456, 0.7247], ["N", 0.7885, 0.2229, 0.7438], ["Si", 0.4757, 0.6671, 0.5428], ["N", 0.7664, 0.9953, 0.4578], ["Sc", 0.8587, 0.1366, 0.0624], ["O", 0.0745, 0.0916, 0.51], ["Sc", 0.081, 0.6048, 0.735], ["Sc", 0.0131, 0.9096, 0.641], ["Si", 0.5102, 0.9251, 0.2976], ["Sc", 0.2967, 0.3756, 0.6269], ["N", 0.0093, 0.578, 0.5654], ["O", 0.6457, 0.3039, 0.5877], ["O", 0.9129, 0.0246, 0.7042], ["O", 0.3008, 0.3066, 0.7798], ["Sc", 0.8593, 0.3276, 0.2921], ["Si", 0.6141, 0.152, 0.2476], ["O", 0.145, 0.2582, 0.3676], ["Si", 0.0735, 0.4468, 0.5545], ["Si", 0.7177, 0.7748, 0.221], ["O", 0.6151, 0.0859, 0.6123]]}, "structure_after_r2scan": {"lattice_angstrom": [[11.952, 0.161, -0.11], [0.161, 11.569, 0.008], [-0.11, 0.008, 11.613]], "sites_fractional": [["Sc", 0.7044, 0.8285, 0.4438], ["O", 0.7047, 0.1987, 0.9907], ["O", 0.1631, 0.9793, 0.7004], ["O", 0.1915, 0.4599, 0.4868], ["N", 0.3715, 0.8933, 0.2784], ["O", 0.0219, 0.7816, 0.1659], ["Sc", 0.0859, 0.3252, 0.1699], ["Sc", 0.3315, 0.5156, 0.4125], ["N", 0.4098, 0.5309, 0.5917], ["Si", 0.6336, 0.0572, 0.479], ["N", 0.5794, 0.2433, 0.7996], ["O", 0.9859, 0.4421, 0.2523], ["Si", 0.7048, 0.2708, 0.8689], ["Si", 0.0194, 0.7792, 0.8894], ["Si", 0.7405, 0.5456, 0.1665], ["O", 0.9212, 0.113, 0.917], ["O", 0.6098, 0.5511, 0.1177], ["Si", 0.2673, 0.0042, 0.2606], ["O", 0.7163, 0.7827, 0.0788], ["O", 0.2694, 0.2195, 0.5483], ["Sc", 0.1435, 0.3173, 0.8397], ["Sc", 0.5583, 0.3337, 0.4313], ["N", 0.2483, 0.2815, 0.1334], ["O", 0.1573, 0.5462, 0.1288], ["Sc", 0.8488, 0.0247, 0.322], ["Sc", 0.0964, 0.8132, 0.3312], ["O", 0.7552, 0.4063, 0.1804], ["N", 0.2993, 0.0921, 0.3719], ["O", 0.2704, 0.0463, 0.1273], ["N", 0.604, 0.17, 0.3916], ["O", 0.9218, 0.9874, 0.1359], ["N", 0.847, 0.5936, 0.0807], ["O", 0.1394, 0.9592, 0.2691], ["O", 0.1355, 0.4256, 0.6875], ["Si", 0.0379, 0.2119, 0.4491], ["Si", 0.1276, 0.5307, 0.9873], ["O", 0.5638, 0.501, 0.3837], ["N", 0.9885, 0.7673, 0.7473], ["O", 0.8266, 0.7067, 0.5138], ["Sc", 0.2324, 0.03, 0.5331], ["Sc", 0.8742, 0.4842, 0.927], ["O", 0.3376, 0.6343, 0.0475], ["Si", 0.9081, 0.1494, 0.782], ["N", 0.4481, 0.4126, 0.0063], ["N", 0.4157, 0.6859, 0.4129], ["N", 0.0758, 0.8984, 0.9571], ["Si", 0.992, 0.8848, 0.075], ["Sc", 0.8185, 0.3566, 0.5869], ["O", 0.5475, 0.9503, 0.4358], ["O", 0.4416, 0.7321, 0.6588], ["Sc", 0.3941, 0.3464, 0.1797], ["Sc", 0.0989, 0.0404, 0.8516], ["Si", 0.3711, 0.623, 0.7092], ["Si", 0.3214, 0.7858, 0.3639], ["O", 0.7705, 0.3918, 0.4216], ["Sc", 0.4332, 0.2747, 0.8827], ["N", 0.2337, 0.7031, 0.2768], ["O", 0.7827, 0.6584, 0.8711], ["Si", 0.2782, 0.2317, 0.4038], ["Sc", 0.7178, 0.5577, 0.4537], ["Sc", 0.8439, 0.631, 0.7031], ["O", 0.745, 0.1292, 0.2197], ["Sc", 0.6238, 0.3796, 0.0574], ["O", 0.4183, 0.5798, 0.8361], ["O", 0.5437, 0.0329, 0.216], ["O", 0.2386, 0.8529, 0.4554], ["O", 0.6117, 0.6865, 0.5229], ["N", 0.5879, 0.8033, 0.274], ["O", 0.7623, 0.5108, 0.6163], ["N", 0.733, 0.6365, 0.2804], ["N", 0.9923, 0.3322, 0.5231], ["O", 0.9019, 0.8056, 0.9794], ["N", 0.731, 0.4031, 0.9183], ["N", 0.0655, 0.644, 0.929], ["O", 0.5564, 0.2684, 0.1893], ["O", 0.0109, 0.8195, 0.4909], ["Si", 0.3727, 0.5274, 0.9555], ["N", 0.3755, 0.3366, 0.381], ["Si", 0.2752, 0.6152, 0.1712], ["Si", 0.8027, 0.7099, 0.9977], ["Si", 0.275, 0.1628, 0.0517], ["O", 0.8032, 0.854, 0.29], ["O", 0.1829, 0.1638, 0.9407], ["Si", 0.9605, 0.6883, 0.4851], ["Si", 0.6446, 0.2045, 0.68], ["O", 0.9894, 0.6624, 0.3525], ["O", 0.0256, 0.2205, 0.7719], ["O", 0.24, 0.4829, 0.9225], ["O", 0.9462, 0.2452, 0.1461], ["O", 0.3985, 0.1645, 0.9983], ["O", 0.9352, 0.5064, 0.7747], ["O", 0.3681, 0.524, 0.2315], ["O", 0.9286, 0.1761, 0.3699], ["O", 0.051, 0.4139, 0.9839], ["Sc", 0.9906, 0.6049, 0.1969], ["Sc", 0.5332, 0.6256, 0.27], ["O", 0.2405, 0.6486, 0.7152], ["N", 0.7845, 0.2205, 0.7437], ["Si", 0.4801, 0.6605, 0.5424], ["N", 0.7602, 0.9909, 0.4658], ["Sc", 0.8484, 0.1364, 0.0673], ["O", 0.0781, 0.0885, 0.5076], ["Sc", 0.0872, 0.6065, 0.7396], ["Sc", 0.0219, 0.9109, 0.6399], ["Si", 0.5078, 0.9242, 0.296], ["Sc", 0.2953, 0.375, 0.623], ["N", 0.0075, 0.581, 0.5719], ["O", 0.6437, 0.3055, 0.5828], ["O", 0.934, 0.0281, 0.7197], ["O", 0.303, 0.3055, 0.7781], ["Sc", 0.8663, 0.3286, 0.2904], ["Si", 0.6105, 0.1501, 0.2487], ["O", 0.1394, 0.2584, 0.3604], ["Si", 0.0717, 0.4478, 0.5554], ["Si", 0.7151, 0.7753, 0.2202], ["O", 0.6082, 0.087, 0.615]]}, "run_times": ["r²SCAN and HSE06 on the channel's crystal in our DFT code (8 atoms): 41 s on 16 vCPUs (AMD EPYC).", "melt, quench and vibrations of the glass with PET-MAD, 6 runs (116 atoms): 2,148 to 4,333 s each on 4 vCPUs (AMD EPYC).", "r²SCAN relaxation of the glass in our DFT code, 6 runs (116 atoms): 137 to 401 s each on 16 vCPUs (AMD EPYC, Intel Xeon).", "levels of the glass in our DFT code, once with HSE06 and twice with dielectric-dependent PBE0, 6 runs (116 atoms): 233 to 393 s each on 16 vCPUs (AMD EPYC, Intel Xeon).", "melt and quench of the insulator on the channel with PET-MAD, 10 runs (245 atoms): 622 to 1,292 s each on 16 vCPUs (AMD EPYC, Intel Xeon).", "r²SCAN relaxation of the stack in our DFT code, 10 runs (245 atoms): 180 to 632 s each on 16 vCPUs (AMD EPYC, Intel Xeon)."]}